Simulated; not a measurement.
{"formula": "Sn5O6", "space_group": "P2_1/c", "property": "Seebeck coefficient against doping and temperature", "of": {"carriers": "electrons"}, "method": {"name": "Boltzmann equation at a constant relaxation time, on HSE06's bands with spin–orbit coupling, as our own script fitted them to its levels and r²SCAN's", "program": "The DFT code and BoltzTraP2 26.3.1", "known_error": "In our only tests with gaps over 1 eV in r²SCAN, on three oxides and TiCoSb, whose gaps reach 2.2 eV, it fell short of all 14 measured coefficients, typically by a third. Our checks add no k-points between the lines that a note describes, so a value can occasionally be off by several times what they show, above all where many bands cross near an edge, as in a supercell."}, "notes": ["Each mass is that of one parabolic band with as many electrons and the same conductivity or Seebeck coefficient.", "The values without an axis are for grains of all orientations side by side. In so low a symmetry the axes are the conductivity's principal ones, which are found anew at each doping and temperature.", "While one sign of carrier conducts, the coefficient depends on how the relaxation time changes with energy, and not on its length. The second set of values has scattering in proportion to the density of states, which in doped crystals missed measurements by more, nearly always falling short, and sometimes had the wrong sign.", "The highest power factor is sought among the dopings of 10¹⁷ to 10²¹ per cm³ that give the coefficient the carriers' own sign, and leave the Fermi level within 0.5 eV of the gap.", "Doping only moves the Fermi level in the static crystal's bands, which is crude at 10²¹ per cm³. Phonon drag and polarons are left out, and whether the crystal can be so doped or so heated isn't calculated.", "The remaining notes are on the crystal's structure and ground state.", "The gap in r²SCAN+rVV10 is typically 20 to 30% too narrow, by our tests."], "structure": {"cell": {"a": 13.536, "b": 4.845, "c": 5.771, "beta": 91.93}, "sites": [["Sn", "2a", 0, 0, 0], ["Sn", "4e", 0.1954, 0.0015, 0.345], ["Sn", "4e", 0.4009, -0.0014, 0.8217], ["O", "4e", 0.0578, 0.1981, 0.2908], ["O", "4e", 0.1386, 0.6808, 0.5363], ["O", "4e", 0.4573, 0.1853, 0.1266]], "relaxed_in": "r²SCAN+rVV10", "starting_structure": "a calculated one from the Materials Project"}, "values": {"net_doping_per_cm3": [1e+18, 1e+19, 1e+20, 1e+21], "seebeck_coefficient_microvolt_per_K": {"300 K": [-505, -309, -131, -36], "600 K": [-596, -398, -208, -66], "900 K": [-650, -452, -258, -94]}, "seebeck_coefficient_with_scattering_by_density_of_states_microvolt_per_K": {"300 K": [-457, -262, -95, -36], "600 K": [-546, -349, -162, -49], "900 K": [-599, -401, -210, -60]}, "seebeck_coefficient_by_axis_microvolt_per_K": {"best conducting": {"300 K": [-510, -315, -138, -36], "600 K": [-602, -405, -214, -65], "900 K": [-653, -455, -261, -87]}, "second": {"300 K": [-498, -302, -125, -39], "600 K": [-593, -396, -208, -80], "900 K": [-657, -460, -268, -119]}, "third": {"300 K": [-489, -292, -105, -11], "600 K": [-557, -359, -166, -44], "900 K": [-607, -409, -216, -94]}}, "conductivity_over_relaxation_time_1e18_per_ohm_m_s": {"300 K": [0.048, 0.48, 4.6, 36], "600 K": [0.044, 0.44, 4.3, 36], "900 K": [0.041, 0.41, 4.0, 34]}, "conductivity_over_relaxation_time_by_axis_1e18_per_ohm_m_s": {"best conducting": {"300 K": [0.099, 0.99, 9.7, 85], "600 K": [0.095, 0.95, 9.3, 82], "900 K": [0.09, 0.9, 8.9, 78]}, "second": {"300 K": [0.026, 0.26, 2.4, 19], "600 K": [0.023, 0.23, 2.2, 19], "900 K": [0.021, 0.21, 2.1, 20]}, "third": {"300 K": [0.02, 0.2, 1.7, 5.6], "600 K": [0.015, 0.15, 1.3, 5.5], "900 K": [0.011, 0.11, 1.0, 5.7]}}, "fermi_level_above_the_conduction_band_bottom_eV": {"300 K": [-0.09, -0.03, 0.06, 0.28], "600 K": [-0.23, -0.11, 0.02, 0.28], "900 K": [-0.4, -0.22, -0.03, 0.27]}, "conductivity_mass_in_electron_masses": {"300 K": [0.58, 0.58, 0.61, 0.77], "600 K": [0.64, 0.64, 0.66, 0.79], "900 K": [0.69, 0.69, 0.7, 0.82]}, "seebeck_mass_in_electron_masses": {"300 K": [1.1, 1.1, 1.1, 1.2], "600 K": [1.1, 1.1, 1.1, 1.1], "900 K": [1.1, 1.1, 1.1, 1.1]}, "highest_power_factor_over_relaxation_time_1e10_W_per_m_K2_s": {"300 K": 8.0, "600 K": 21, "900 K": 35}, "doping_at_that_power_factor_per_cm3": {"300 K": 8e+19, "600 K": 3e+20, "900 K": 4e+20}, "seebeck_coefficient_at_that_power_factor_microvolt_per_K": {"300 K": -147, "600 K": -138, "900 K": -148}, "gap_of_these_bands_eV": 2.12}, "ground_state": {"method": "r²SCAN+rVV10", "program": "dft", "energy_above_hull_meV_per_atom": 38, "magnetic_order": "none"}, "notes_on_the_results": {"notes": ["The bands are r²SCAN's, corrected by a fit to HSE06's own levels at 36 k-points. Near the edges the fit misses a point that is left out of it by about 2 meV, on average.", "The bands have a gap of 2.12 eV, against a gap of 1.77 eV in r²SCAN with spin–orbit coupling.", "The sums count the calculated bands' states within 1.2 eV of the band edges, with BoltzTraP2's limit on the Fermi function's argument (fd._FD_XMAX) set to 60. For the second set, our script finds the mean squared velocity at each energy in bins of 0.005 meV, on up to eight randomly shifted k-meshes.", "BoltzTraP2 interpolated the bands from 1,398 k-points that symmetry leaves distinct, and misses further points near the edges by about 1 meV. The crystal's lattice planes lie up to 13.5 Å apart, so each k-point near a band edge was put on a line of 16 across the zone, at right angles to those planes. As a check, the sums were repeated with lines of half as many, and with a Fourier series that is smoother from one line to the next, each time with other random shifts. That changes the given tables of Seebeck coefficients and conductivities by 2% or less, with a coefficient's size taken as at least 86 μV/K and at most 500."]}, "run_times": {"this_property": ["r²SCAN single point, 2 runs (22 atoms): 8 s (24 k-points) and 29 s (100 k-points) on 4 vCPUs.", "r²SCAN single point with band energies, 2 runs (22 atoms, 24 k-points): 26 s (bands at 48 k-points) and 33 s (bands at 72 k-points) on 4 vCPUs (Intel Xeon 6975P-C).", "r²SCAN single point with band energies (22 atoms, 24 k-points, bands at 15 k-points): 3 s on one H100 GPU.", "r²SCAN+SOC single point with band energies, 9 runs (22 atoms, 24 k-points): from 15 s (bands at 6 k-points) to 81 s (bands at 74 k-points) on 16 vCPUs, summing to 5.7 min.", "Gaussian-process model of a hybrid's correction to the bands, 3 runs: 2 s each on 4 vCPUs (AMD EPYC), summing to 6 s.", "HSE06+SOC single point with band energies, 4 runs (22 atoms, 12 k-points, light settings): from 53 s (bands at 6 k-points) to 77 s (bands at 9 k-points) on 32 vCPUs, summing to 4.0 min.", "r²SCAN+SOC single point with band energies, 14 runs (22 atoms, 24 k-points): from 47 s (bands at 72 k-points) to 2.6 min (bands at 71 k-points) on 16 vCPUs (Intel Xeon), summing to 25 min.", "BoltzTraP2, band interpolation and Boltzmann transport, 3 runs (22 atoms, 8 bands): from 7 s (706 irreducible k-points) to 23 s (1,398 irreducible k-points) on 4 vCPUs (AMD EPYC), summing to 52 s.", "Together these used 11 vCPU-hours and 3 s of an H100."]}}